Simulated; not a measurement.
{"material": "amorphous SiO₂/largely crystalline HfO₂ with an oxide layer of 50% Ce and 50% Mg", "family": "dipole layers between amorphous silica and largely crystalline hafnia", "design": {"dopant": "Ce", "codopant": "Mg", "share": 50}, "added_cations_1e14_per_cm2": {"Ce": 3.63, "Mg": 3.63}, "method": "Learned potentials made this structure. NEP89 quenched the two films, and PET-MAD relaxed them, and then, with every mass set to 25 u, melted the middle of the stack at 5000 K, held it at 3200 K for 4.5 ps, cooled it to 1400 K in 9 ps and then to 100 K, and relaxed it. r²SCAN at 500 eV (PAW, Γ point, dipole correction) then relaxed it for up to 12 steps, towards 0.12 eV/Å. Atoms tagged 0 stayed where the potentials put them, and those tagged 2 moved as one body. The undoped stacks' and crystalline oxides' values were calculated beforehand in the DFT code, with the same PAW files. A threshold shift is the vacuum step of a blank, which is the same stack with a layer of HfO₂, less this stack's.", "check_against_measurements": "This method missed its check: for six elements, differences between mean shifts were 0.32 V off, where 0.25 was allowed and predicting no change gives 0.44. That supports a large change's direction, and not its size. The other quantities are unchecked. No measured shift was compared for Ce.", "limits": "There is no silicon channel, gate metal or fixed charge, and the layer was put at the interface by hand. The potentials have no explicit long-range electrostatics. PET-MAD's energies favour large dipoles more than r²SCAN's do, so it probably exaggerates differences between layers. The slab's free faces can set its gap. The melt's height is fixed by an assumed volume for each oxide, which the added thickness mostly repeats.", "note": "This is one small glass. Its step scatters from glass to glass by 0.6 to 1.2 V, depending on the layer, so only the mean of many is a prediction. A state's shares are as the DFT code divides it among the atoms, and another division would give other shares.", "zero_of_the_shifts": "The blank only adds HfO₂ to HfO₂, which should shift nothing, yet its vacuum step lies 0.26 ± 0.05 V from that of the stack with no layer, for an unknown cause. So the zero of these shifts is unsure by about that much, and those from the blank were mostly more negative than the measured ones.", "threshold_shift_of_all_cells_V": {"mean": -0.422, "standard_error": 0.064, "cells": 125, "mean_from_the_stack_with_no_layer": -0.147}, "r2SCAN": {"vacuum_step_hafnia_less_silica_eV": -0.828, "slab_gap_eV": 0.666, "highest_filled_state_shares": {"O": 0.93, "Si": 0.0, "Hf": 0.04, "Mg": 0.01, "Ce": 0.02}, "lowest_empty_state_shares": {"O": 0.04, "Si": 0.0, "Hf": 0.0, "Mg": 0.0, "Ce": 0.95}, "threshold_shift_V": -0.179, "largest_force_left_eV_per_angstrom": 0.679, "dopants": {"Ce": {"effective_coordination_number": 4.54, "oxygen_bond_angstrom": 2.247, "share_of_its_oxygens_on_Si": 0.55, "share_of_its_oxygens_on_Hf": 0.59}, "Mg": {"effective_coordination_number": 4.49, "oxygen_bond_angstrom": 2.063, "share_of_its_oxygens_on_Si": 0.67, "share_of_its_oxygens_on_Hf": 0.39}}, "Si_O_Si_bridges": 38, "oxygens_on_one_Si": 20, "O_O_bonds": 0}, "structure_from_the_learned_potentials": {"cell_angstrom": [10.5, 10.5, 29.0], "elements": "O Si O Si O O O O O O Si O Si O O O O Si O Si O O O Si O O Si O O O O Si Si Si O O Si O Si O O O O O O O Si Si Si O Si O Si Si O Si O O O O Si O Si Si O O O O O O Si O O Hf O O Hf Hf Hf Hf O Hf O O Hf O Hf Hf Hf Hf O Hf O O O Hf O O Hf Hf O O O O O O O O O O O Hf Hf O O O O O Hf O Hf Hf O Hf Hf O O O Hf O O O O O O O Hf O O O O O O O O Mg O O O O O O Mg Ce O O Mg Ce O O O Ce Ce Mg", "tags": "01110011101001001010010001100110000011100011000111010000011110111111101121121222211212222111122112211222212212121121222121121112222112111112121111111111111111111111", "positions_angstrom": [[3.092, 1.121, 7.854], [1.895, 9.751, 11.192], [5.464, 5.859, 9.983], [7.035, 9.632, 11.364], [2.183, 6.984, 6.063], [3.866, 6.94, 8.103], [1.969, 2.151, 9.932], [2.39, 8.239, 11.427], [3.079, 0.34, 11.608], [9.058, 6.115, 8.772], [6.176, 8.713, 14.084], [5.565, 9.463, 7.696], [1.804, 0.98, 8.819], [10.285, 7.194, 10.739], [3.583, 2.873, 6.04], [0.832, 9.074, 6.701], [10.396, 4.595, 9.975], [8.568, 6.41, 7.262], [1.769, 10.045, 9.586], [7.041, 9.083, 8.257], [3.903, 4.361, 8.337], [4.021, 2.214, 13.86], [1.005, 6.893, 8.374], [4.42, 4.039, 6.823], [9.868, 6.897, 6.372], [7.774, 6.678, 11.477], [8.412, 1.919, 16.182], [9.535, 0.22, 5.693], [8.294, 2.97, 8.322], [1.855, 2.491, 12.468], [7.645, 9.166, 14.693], [8.001, 0.454, 6.226], [0.483, 0.132, 6.428], [3.167, 1.306, 6.249], [6.786, 10.088, 5.488], [8.024, 4.979, 6.639], [2.704, 6.69, 11.779], [7.635, 4.314, 10.4], [9.568, 4.656, 15.094], [7.524, 7.674, 7.504], [7.779, 2.079, 6.047], [0.487, 0.898, 7.875], [6.791, 9.088, 9.844], [10.162, 4.678, 13.636], [7.997, 10.326, 7.755], [5.934, 3.531, 7.029], [3.774, 6.914, 6.459], [8.926, 3.545, 9.789], [2.89, 1.92, 11.267], [6.068, 4.811, 12.373], [7.532, 3.424, 6.971], [3.777, 6.665, 12.958], [3.947, 5.738, 9.21], [5.308, 9.598, 6.099], [4.627, 8.132, 5.747], [0.841, 7.464, 6.85], [4.285, 0.281, 5.681], [9.498, 2.46, 10.809], [4.33, 2.622, 11.234], [0.545, 10.133, 11.956], [2.37, 1.947, 13.988], [4.343, 5.45, 5.995], [10.476, 6.212, 9.484], [6.697, 5.496, 11.033], [8.663, 3.269, 15.245], [9.78, 7.678, 13.275], [1.517, 5.779, 12.413], [2.857, 5.88, 10.355], [1.988, 3.052, 15.071], [1.712, 0.873, 5.616], [9.115, 7.599, 11.822], [8.392, 5.685, 15.595], [3.607, 2.97, 21.505], [8.521, 9.888, 19.286], [3.577, 5.253, 15.247], [8.807, 8.216, 23.46], [0.851, 8.104, 17.561], [10.104, 2.965, 23.088], [2.193, 8.218, 21.987], [4.856, 2.966, 23.09], [6.328, 9.966, 21.698], [6.558, 6.471, 19.395], [5.02, 7.782, 19.39], [8.856, 6.465, 21.502], [3.655, 9.999, 19.2], [8.807, 1.218, 23.46], [10.104, 6.465, 23.088], [10.105, 9.965, 23.089], [7.441, 1.216, 21.984], [7.848, 7.828, 16.227], [2.4, 8.315, 19.794], [3.93, 3.23, 15.905], [4.572, 9.538, 17.452], [8.856, 9.965, 21.502], [3.558, 8.219, 23.463], [8.634, 2.88, 19.454], [0.353, 4.964, 16.095], [3.558, 4.722, 23.464], [2.192, 4.719, 21.988], [6.914, 4.403, 16.513], [5.797, 3.979, 14.928], [0.748, 4.716, 23.51], [3.558, 1.219, 23.462], [8.807, 4.717, 23.461], [1.079, 6.468, 21.699], [4.007, 1.264, 16.245], [8.858, 2.966, 21.502], [6.001, 8.215, 23.508], [9.859, 1.174, 19.533], [6.329, 2.965, 21.699], [7.961, 2.926, 17.514], [4.855, 9.965, 23.089], [3.369, 9.868, 15.824], [7.656, 8.131, 19.922], [6.0, 1.216, 23.511], [1.908, 8.269, 15.527], [1.078, 2.966, 21.701], [1.079, 9.968, 21.7], [7.442, 4.716, 21.984], [6.814, 6.269, 17.423], [2.191, 1.217, 21.988], [1.054, 4.942, 18.098], [10.478, 6.531, 18.428], [7.441, 8.216, 21.985], [3.442, 6.58, 19.392], [2.337, 1.114, 19.78], [4.92, 5.104, 19.489], [3.607, 9.967, 21.504], [4.855, 6.465, 23.088], [6.328, 6.465, 21.697], [3.607, 6.469, 21.504], [4.774, 1.284, 19.0], [7.482, 1.18, 19.813], [0.749, 8.216, 23.512], [9.743, 1.075, 16.492], [6.201, 7.216, 14.748], [4.043, 3.189, 19.198], [7.571, 9.311, 17.569], [10.391, 3.434, 18.632], [0.749, 1.215, 23.512], [2.323, 4.779, 19.818], [6.0, 4.715, 23.51], [2.429, 6.519, 17.626], [7.001, 1.295, 15.837], [7.082, 0.728, 11.638], [5.172, 5.737, 13.963], [4.882, 9.511, 14.606], [2.673, 3.322, 17.7], [2.137, 9.95, 17.628], [9.351, 0.784, 13.651], [6.146, 8.829, 12.445], [7.601, 4.666, 19.837], [9.328, 0.731, 11.684], [1.857, 6.098, 14.638], [10.316, 9.434, 18.608], [1.997, 0.44, 14.456], [5.761, 0.637, 17.226], [0.85, 1.244, 18.166], [5.263, 3.593, 17.467], [8.617, 9.173, 11.547], [9.817, 8.181, 16.179], [10.205, 9.706, 14.302], [5.869, 2.543, 12.74], [0.457, 4.053, 11.99]]}, "structure_after_r2SCAN": {"cell_angstrom": [10.5, 10.5, 29.0], "elements": "O Si O Si O O O O O O Si O Si O O O O Si O Si O O O Si O O Si O O O O Si Si Si O O Si O Si O O O O O O O Si Si Si O Si O Si Si O Si O O O O Si O Si Si O O O O O O Si O O Hf O O Hf Hf Hf Hf O Hf O O Hf O Hf Hf Hf Hf O Hf O O O Hf O O Hf Hf O O O O O O O O O O O Hf Hf O O O O O Hf O Hf Hf O Hf Hf O O O Hf O O O O O O O Hf O O O O O O O O Mg O O O O O O Mg Ce O O Mg Ce O O O Ce Ce Mg", "tags": "01110011101001001010010001100110000011100011000111010000011110111111101121121222211212222111122112211222212212121121222121121112222112111112121111111111111111111111", "positions_angstrom": [[3.092, 1.121, 7.854], [1.715, 9.712, 11.165], [5.4, 5.817, 10.05], [6.97, 9.531, 11.37], [2.183, 6.984, 6.063], [3.866, 6.94, 8.103], [1.982, 2.14, 9.925], [2.12, 8.177, 11.433], [2.896, 0.266, 11.678], [9.058, 6.115, 8.772], [5.819, 8.689, 13.922], [5.565, 9.463, 7.696], [1.804, 0.98, 8.819], [10.163, 7.135, 10.747], [3.583, 2.873, 6.04], [0.832, 9.074, 6.701], [10.381, 4.569, 9.915], [8.568, 6.41, 7.262], [1.755, 10.032, 9.564], [7.041, 9.083, 8.257], [3.903, 4.361, 8.337], [3.663, 2.2, 13.877], [1.005, 6.893, 8.374], [4.42, 4.039, 6.823], [9.868, 6.897, 6.372], [7.655, 6.539, 11.603], [7.907, 1.697, 15.75], [9.535, 0.22, 5.693], [8.294, 2.97, 8.322], [1.646, 2.432, 12.393], [7.326, 9.096, 14.502], [8.001, 0.454, 6.226], [0.483, 0.132, 6.428], [3.167, 1.306, 6.249], [6.786, 10.088, 5.488], [8.024, 4.979, 6.639], [2.542, 6.634, 11.715], [7.582, 4.304, 10.345], [9.122, 4.628, 14.846], [7.524, 7.674, 7.504], [7.779, 2.079, 6.047], [0.487, 0.898, 7.875], [6.895, 8.988, 9.836], [9.646, 4.525, 13.365], [7.997, 10.326, 7.755], [5.934, 3.531, 7.029], [3.774, 6.914, 6.459], [8.896, 3.568, 9.762], [2.794, 1.843, 11.309], [5.967, 4.614, 12.391], [7.532, 3.424, 6.971], [3.672, 6.677, 12.816], [3.947, 5.738, 9.21], [5.308, 9.598, 6.099], [4.627, 8.132, 5.747], [0.841, 7.464, 6.85], [4.285, 0.281, 5.681], [9.46, 2.499, 10.804], [4.272, 2.463, 11.372], [0.322, 10.126, 11.837], [2.004, 1.874, 13.93], [4.343, 5.45, 5.995], [10.471, 6.198, 9.476], [6.609, 5.362, 11.09], [8.267, 3.252, 15.295], [9.773, 7.452, 13.314], [1.383, 5.657, 12.357], [2.768, 5.876, 10.278], [1.511, 2.926, 15.019], [1.712, 0.873, 5.616], [9.02, 7.413, 11.891], [7.934, 5.626, 15.378], [2.888, 2.811, 21.23], [7.972, 9.742, 19.059], [3.159, 5.178, 15.061], [8.089, 8.058, 23.184], [0.396, 8.018, 17.432], [9.386, 2.806, 22.812], [1.474, 8.059, 21.711], [4.138, 2.807, 22.814], [5.609, 9.807, 21.422], [5.924, 6.348, 19.138], [4.366, 7.619, 19.112], [8.138, 6.306, 21.226], [3.057, 9.908, 19.02], [8.088, 1.06, 23.184], [9.386, 6.306, 22.812], [9.387, 9.806, 22.813], [6.723, 1.057, 21.708], [7.444, 7.741, 16.036], [1.731, 8.168, 19.473], [3.447, 3.244, 15.838], [4.186, 9.557, 17.373], [8.138, 9.806, 21.227], [2.84, 8.06, 23.188], [7.949, 2.66, 19.146], [-0.094, 4.96, 15.818], [2.839, 4.564, 23.188], [1.473, 4.56, 21.712], [6.525, 4.257, 16.456], [5.417, 3.95, 14.901], [0.03, 4.557, 23.234], [2.839, 1.06, 23.187], [8.089, 4.558, 23.185], [0.361, 6.309, 21.423], [3.68, 1.251, 16.183], [8.139, 2.807, 21.226], [5.282, 8.056, 23.232], [9.245, 1.088, 19.284], [5.611, 2.806, 21.423], [7.13, 2.253, 17.177], [4.137, 9.806, 22.813], [3.066, 9.875, 15.716], [6.995, 8.005, 19.633], [5.282, 1.057, 23.235], [1.568, 8.244, 15.407], [0.36, 2.807, 21.425], [0.36, 9.809, 21.424], [6.724, 4.557, 21.709], [6.347, 6.179, 17.208], [1.473, 1.058, 21.713], [0.396, 4.812, 17.861], [9.917, 6.44, 18.227], [6.723, 8.057, 21.709], [2.801, 6.421, 19.147], [1.658, 0.994, 19.544], [4.266, 4.982, 19.339], [2.888, 9.808, 21.229], [4.137, 6.306, 22.812], [5.609, 6.306, 21.422], [2.889, 6.31, 21.228], [4.142, 1.212, 18.972], [6.814, 0.965, 19.533], [0.031, 8.057, 23.236], [9.156, 0.794, 16.215], [5.816, 7.215, 14.634], [3.419, 3.088, 19.076], [7.093, 9.3, 17.295], [9.56, 3.346, 18.126], [0.031, 1.056, 23.236], [1.603, 4.643, 19.578], [5.282, 4.556, 23.234], [1.841, 6.322, 17.349], [6.561, 1.316, 14.91], [7.054, 0.621, 11.566], [4.876, 5.65, 13.875], [4.542, 9.521, 14.431], [2.128, 3.227, 17.544], [1.662, 9.912, 17.405], [9.108, 0.837, 13.57], [5.862, 8.816, 12.292], [6.928, 4.446, 19.444], [9.153, 0.78, 11.594], [1.45, 6.187, 14.542], [9.801, 9.359, 18.408], [1.649, 0.359, 14.377], [5.37, 0.786, 17.363], [0.258, 1.126, 17.891], [4.803, 3.508, 17.392], [8.47, 8.988, 11.8], [9.43, 8.115, 15.999], [9.882, 9.656, 14.16], [5.685, 2.349, 13.004], [0.275, 3.928, 11.894]]}, "run_times": ["melt and quench of 2 cells with the learned potential PET-MAD, 64 runs (164 atoms): 2,116 to 5,305 s each on 4 vCPUs (AMD EPYC, Intel Xeon).", "r²SCAN relaxation, 128 runs (164 atoms): 418 to 20,547 s each on 16 vCPUs (AMD EPYC, Intel Xeon).", "HSE06 single point, 4 runs (164 atoms): 503 to 865 s each on 16 vCPUs (AMD EPYC, Intel Xeon)."]}